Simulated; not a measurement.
{"formula": "Cs2Ru(NO)Cl5·2H2O", "space_group": "P2_1/c", "property": "point defect", "of": {"defect": "Cl vacancy", "site": ["Cl", "4e", 0.2335, 0.1801, 0.7269]}, "method": {"name": "r²SCAN supercell at one k-point, searched from several starting structures in PBEsol, corrected for its size, and set against HSE06's band edges", "program": "VASP 6.6.1, with our DFT code for the band edges and the permittivity, and pydefect 0.10.1 for the correction", "known_error": "Seven anion vacancies' levels were 0.6 eV from measured ones on average; formation energies were 0.5 eV off for Schottky and Frenkel pairs, nearly all in halides, and a like calculation of neutral oxygen vacancies was 0.8 eV off."}, "notes": ["Only the nearest neighbours are listed, so longer bonds may be left out.", "The remaining notes are on the crystal's structure and ground state.", "The gap in r²SCAN is typically 20 to 30% too narrow, by our tests."], "caution": "Some of these results are doubtful; see the notes after them.", "values": {"stable_charges": null, "transition_levels": null, "formation_energy_with_fermi_level_at_valence_band_top_eV": null, "formation_energy_with_fermi_level_in_mid_gap_eV": null}, "structure": {"cell": {"a": 11.91, "b": 7.057, "c": 16.197, "beta": 103.85}, "sites": [["Cs", "4e", 0.047, 0.0374, 0.3404], ["Cs", "4e", 0.3402, 0.6523, 0.4168], ["Ru", "4e", 0.2931, 0.1587, 0.5971], ["O", "4e", 0.1415, 0.1935, 0.0436], ["O", "4e", 0.2304, 0.656, 0.7478], ["O", "4e", 0.4929, 0.5614, 0.1698], ["N", "4e", 0.4134, 0.0286, 0.6409], ["H", "4e", 0.0898, 0.1429, 0.078], ["H", "4e", 0.1271, 0.1158, 0.9911], ["H", "4e", 0.2195, 0.7734, 0.1951], ["H", "4e", 0.2561, 0.533, 0.733], ["Cl", "4e", 0.0516, 0.5318, 0.3816], ["Cl", "4e", 0.1794, 0.6214, 0.0594], ["Cl", "4e", 0.2335, 0.1801, 0.7269], ["Cl", "4e", 0.3313, 0.1617, 0.4593], ["Cl", "4e", 0.3888, 0.0439, 0.1253]], "relaxed_in": "r²SCAN", "starting_structure": "a measured one from the Crystallography Open Database"}, "ground_state": {"method": "r²SCAN", "program": "our DFT code", "energy_above_hull_meV_per_atom": 15, "magnetic_order": "none"}, "notes_on_the_results": {"notes": ["Charges from +1 to −1 were calculated, in a supercell of 128 atoms whose images lie 13.8 Å apart. There, at one mean-value k-point, away from Γ, VASP relaxed ten defect structures with PBEsol, and then, with r²SCAN, the best at each charge that the defect held. A relaxation stops, often at its first step in the second functional, once it is predicted to gain under 4 meV more in the first or 8 meV in the second, and that gain is counted. One that runs out of steps may have up to 50 meV left. The size correction (after Kumagai and Oba) uses a static permittivity taken as 5.1 to 5.7 by axis. In our DFT code's perturbation theory with r²SCAN a polar vibration is too near zero in frequency to fix the permittivity, and that vibration is taken as real and very soft. Of two sites it is on the one that is lowest at a charge of +1, by 0.13 eV in PBEsol. Its other charges were started only there, and on another site its levels may differ. Of the five sites that Cl has, only three were calculated.", "The band edges are HSE06's, by our DFT code, 3.5 eV apart. Aligned by the mean electrostatic potential, HSE06's valence-band top lies 0.87 eV below r²SCAN's, and its conduction-band bottom 0.37 eV above r²SCAN's, whose gap is 2.24 eV with the supercell's settings. Unless it is said below, a deep level stays put while those edges move, so its depth changes by that edge's shift.", "The defect's levels aren't settled, since at a charge of −1 a run didn't finish or didn't settle.", "The study goes on without counting those runs of the defect, so none of the numbers below is settled. As the Fermi level rises through the gap, the defect's charge goes from +1 to 0, then −1. (+1/0) lies 1.16 eV above the valence-band top and 2.31 eV below the conduction-band bottom. (0/−1) lies 3.20 eV above the valence-band top and 0.27 eV below the conduction-band bottom. A missing state could only deepen the donor level.", "At a charge of +1, its nearest Ru (at first 2.38 Å away) moves about 0.1 Å outwards, and its 2 nearest H (at first 2.50 to 2.89 Å away) move by 0.1 to 0.4 Å outwards. At a charge of 0, with one unpaired electron and 81% of the atoms' spin on one Ru, its nearest Ru (at first 2.38 Å away) moves about 0.05 Å outwards, and its 2 nearest H (at first 2.50 to 2.89 Å away) move by 0.1 to 0.3 Å outwards. At a charge of −1, one O atom nearby moves 2.0 Å towards the site, and then has 1 N at 1.20 Å.", "Formation energy, not settled: 1.78 eV with the Fermi level in mid-gap (0.62 eV at the valence-band top and 1.50 eV at the conduction-band bottom), with a chemical potential, counted from the element at 0 K, of −0.58 eV for Cl, in equilibrium with solid CsCl from the Materials Project, solid RuO₂ from the Materials Project, solid Cs₂RuCl₆ (structure by analogy) and solid CsNO₃. By these energies the crystal can't form from Cl₂, H₂, N₂ and O₂ at 1000 K and 1 bar (−1.20 eV for Cl, −0.71 eV for H, −1.03 eV for N and −1.10 eV for O), so, of the growths that its competing phases allow, the one that needs the least of those gases is taken, whether or not it is the best. These energies put the crystal 15 meV per atom above its competing phases of other formulas, which is within the functional's error, so it is taken as level with them, which narrows the chemical potentials' range or fixes them.", "At a charge of +1 the defect can capture an electron from the conduction-band bottom, which frees 2.31 eV. Its luminescence isn't settled, since its levels aren't, so these numbers are only for information. The atoms then move, by 7.3 amu^½ Å in mass-weighted distance, and give 0.82 eV to phonons, so the emission peaks at 1.49 eV. Of that relaxation, 0.23 eV is the correction for the cell's size, mostly for the ions' polarisation beyond it. The motion and its forces are only those within the cell. By the forces that set off that motion, the phonons' mean energy is 85 meV, and so the Huang–Rhys factor is 9.6. That makes the band 0.62 eV wide at half its height in the cold, and 0.65 eV at 300 K. The two states' parabolas cross 0.68 eV up, which is the classical barrier to capture without light. Any error in HSE06's gap passes into these energies.", "At a charge of −1 at least one starting structure didn't settle, or rearranged the whole cell, and is left out. It didn't settle on every site, so a lower one may have been missed."]}, "run_times": {"this_property": ["Our DFT code, r²SCAN single point (64 atoms, 8 k-points): 34 s on 4 vCPUs (Intel Xeon 6975P-C).", "Our DFT code, HSE06 single point with band energies (64 atoms, 4 k-points, bands at 1 k-point): 5.7 min on 32 vCPUs (Intel Xeon).", "Our DFT code, r²SCAN single point with band energies (64 atoms, 18 k-points, bands at 4 k-points): 27 s on 16 vCPUs (Intel Xeon).", "Our DFT code, r²SCAN DFPT Γ-point phonons, permittivity and Born charges with their ground state (64 atoms, 12 k-points, further k-points of its own for the field's response): 8.3 min on 16 vCPUs (Intel Xeon).", "pydefect, finite-size charge corrections, 11 runs: 2 to 4 s each on 4 vCPUs, summing to 29 s.", "Its runs, timed or not, include those on the perfect crystal, and any on an element, but not those behind its hull of competing phases."]}}